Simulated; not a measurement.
{"fragment": "N(CH3)2", "formula": "C2H6N", "covered_by": "Si*, 26 in the cell, or 15.7 a nm²", "face": "tetragonal MoSi₂(112)", "about": "Part of a network of reactions for the thermal atomic layer deposition of MoSi2 on itself. The slab was cut from the crystal at rev-vdW-DF2's lattice (a = 3.215, c = 7.867 Å), and is 8.3 Å thick, with its lowest 57% of atoms held and Si outermost. In rev-vdW-DF2 it had the lowest surface energy of 19 endings of 9 low-index faces that aren't polar, each in its smallest cell, at chemical potentials midway between those of the film's equilibria with its two neighbouring solids. In rev-vdW-DF2's tests of this slab with Cl, CO and an adatom, a finer k-mesh than the energies' moved an energy of adsorption by up to 0.02 eV (1.8%), a wider cell (where the site was the same) by 0.03 eV (2.3%), and more held layers by 0.09 eV (7.4%), where the percentages are of those energies' mean size. Its outer atoms shift off their symmetric places, in patterns that lie within 0.02 eV a cell of one another. The film is taken to be this form of the crystal, though it may grow in another, or be amorphous.", "method": "Plane-wave PAW DFT in our DFT code. rev-vdW-DF2 made the structures and vibrations, from starts that learned potentials proposed, and r²SCAN+rVV10, optB88-vdW and RPBE are single points on those structures. optB88-vdW is close kin to rev-vdW-DF2, so their agreement shows little. RPBE has no dispersion, so it binds large fragments too weakly, to the slab and to each other. A star marks what is adsorbed. Energies are electronic, with no zero-point energy unless they say so. PET-MAD ran with D3 dispersion. The slab is Mo32Si80, with its lowest 64 atoms held, in a cell of 1.65 nm² by 27.5 Å, with a dipole correction. Its k-mesh is 2×2 shifted for structures and 2×2 shifted for energies, which are extrapolated from a Gaussian smearing of 0.2 eV. Each energy had a search for lower electronic states. rev-vdW-DF2's also tested for a magnet, and the other methods have spin only where it found one. In a bond or a structure the slab's atoms are marked (s) and the layer's (l), and z is from the slab's highest atom under the layer alone. Atoms count as bonded within 1.22 times the sum of their covalent radii plus 0.1 Å, and hollows of different stacking aren't told apart. Wavenumbers are with the slab held still, so by the reduced mass the stretch of a bond to one of its atoms is too low, by up to about half where that atom is much the lighter. The layer is held still too, so the stretch of a heavy atom's bond to one of its light atoms can be several times too low. The layer serves as the surface. Its atoms stay near their places in the lowest arrangement found in which all touch the slab, and none of the slab's moves by over about 1.8 Å. Each energy is taken against that layer alone. Whatever the equation names is added to the whole layer. Whether such a layer would form, or last at a process's temperature, isn't tested here.", "the_layer_alone_in_rev-vdW-DF2": {"copies_by_their_bonds": {"Si to 1 Si": 10, "Si to 1 Mo and 2 Si": 4, "Si to 1 Mo and 3 Si": 4, "Si to 1 Mo and 4 Si": 2, "Si to 2 Si": 2, "Si to 1 Mo and 1 Si": 2, "Si to 4 Si": 1, "Si to 3 Si": 1}, "contacts_of_bonding_length_between_copies": {"Si–Si": 41}, "it_rebuilds_the_face": "It moves atoms of the slab by up to about 1.4 Å."}, "known_errors": ["Against 9 binding energies of H, O and small molecules on Ru, Rh and Ir, derived from measurements, the mean absolute error was 0.33 eV (29% of the mean size) in rev-vdW-DF2, 0.49 (43%) in r²SCAN+rVV10, 0.33 (29%) in optB88-vdW and 0.29 (25%) in RPBE. In rev-vdW-DF2, all of them were too strong. RPBE's error is mostly that of NH₃ and two alkanes, which it binds too weakly or not at all. In rev-vdW-DF2, 7 differences between them of over 0.2 eV (0.61 on average) were 25% off, and 100% had the right sign. So rev-vdW-DF2 missed our pass mark (0.2 eV and 25%, with differences under 50% off and 85% right in sign). Trends between faces are barely tested. No measured case had a halogen, a precursor or a large ligand, or was on Mo or a compound.", "That check is of clean faces. Among spectators only two values were checked, water's binding among O on Ru and CO's barrier to burning among O on Rh (with 0.44 of a layer, against the measured 0.5), and the mean absolute error was 0.18 eV (20% of the mean size) in rev-vdW-DF2, 0.33 (37%) in r²SCAN+rVV10, 0.18 (21%) in optB88-vdW and 0.27 (30%) in RPBE. These are too few for a pass.", "A lower arrangement may exist. A fragment that is no step's reactant has seldom had such a start.", "Of 161 random states and tops on covered faces, a search twice as long from another seed found one lower by over 0.1 eV for 29 (18%), by 1.12 eV at most, and only a higher one for 25. It found one for 1 of the 2 that had none.", "In 14 random cases with no spin in the narrower cells, VASP's r²SCAN+rVV10 gave the saddles' heights over their two ends within 0.008 eV of this program's on average (1.0% of their mean size), and 0.04 eV at worst."], "search": "The learned potential PET-MAD relaxed 112 starts, and then 64 changes to the lowest. Another learned potential relaxed the lowest again, with more starts. DFT relaxed 4 of the proposed structures.", "reaction": "2 CH4(g) + NH3(g) → N(CH3)2* + 2.5 H2(g)", "its_energy_eV": {"covered": {"r²SCAN+rVV10": 0.54, "optB88-vdW": -0.28, "RPBE": 1.26, "signs": "differ"}, "clean": {"rev-vdW-DF2": 0.63, "r²SCAN+rVV10": 0.79, "optB88-vdW": 0.54, "RPBE": 1.52}}, "rise_from_the_clean_face_eV": {"rev-vdW-DF2": -0.35, "r²SCAN+rVV10": -0.24, "optB88-vdW": -0.82, "RPBE": -0.26, "range": "0.58 eV, 139% of their mean size (0.58 eV without RPBE)", "signs": "agree"}, "in_rev-vdW-DF2": {"bonded": "N to 1 Si", "bonded_on_the_clean_face": "N to 1 Si", "bonds_to_the_slab_Å": {"N5–Si(l)": [1.73]}, "own_bonds_Å": {"C1–H2": 1.1, "C1–H3": 1.1, "C1–H4": 1.11, "C1–N5": 1.46, "N5–C6": 1.46, "C6–H7": 1.11, "C6–H8": 1.1, "C6–H9": 1.1}, "bader_charge_e": -0.74, "bader_charges_e": {"C1": 0.35, "H2": 0.01, "H3": 0.0, "H4": -0.0, "N5": -1.44, "C6": 0.34, "H7": -0.0, "H8": 0.01, "H9": 0.0}, "work_function_eV": {"the_layer_alone": 4.7, "with_it": 4.54}, "structure_Å": "C1 0.00 0.00 4.95; H2 -0.33 -0.05 6.00; H3 0.00 -1.02 4.55; H4 1.04 0.38 4.94; N5 -0.89 0.85 4.18; C6 -0.97 2.22 4.69; H7 0.02 2.71 4.68; H8 -1.34 2.22 5.73; H9 -1.65 2.83 4.08; Si(l) -1.35 0.45 2.56"}, "notes": ["Some of the clean face's values are from a cell of another width."], "doubts": ["Some of these results are doubtful; see the notes after them."], "notes_on_the_results": {"doubts": ["N(CH3)2* moves distant atoms of the slab or the layer by up to 1.22 Å, so its energy may include a change of the face itself.", "The layer itself may not last. In rev-vdW-DF2 a structure of it in which a copy rose out of contact with the slab lay 0.45 eV lower, and was set aside."]}, "run_times": ["a search for a fragment's layers with the learned potential PET-MAD (151 atoms): 5,990 s on 16 vCPUs (AMD EPYC).", "anneals by molecular dynamics, and relaxations with a learned potential, and not DFT, 2 runs (138 to 140 atoms): 32 to 97 s each on one shared H100.", "relaxations with a learned potential, and not DFT, 3 runs (138 to 147 atoms): 2 to 34 s each on one shared H100.", "rev-vdW-DF2 relaxation of a slab in our DFT code, 16 runs (138 to 147 atoms): 125 to 1,508 s each on 16 vCPUs (AMD EPYC, Intel Xeon).", "rev-vdW-DF2 single point on a slab in our DFT code, with a search for lower electronic states, 4 runs (138 to 147 atoms): 105 to 270 s each on 16 vCPUs (AMD EPYC, Intel Xeon).", "a search for a fragment's poses with the learned potential PET-MAD (147 atoms): 1,171 s on 16 vCPUs (AMD EPYC).", "r²SCAN+rVV10 single point on a slab in our DFT code, with a search for lower electronic states, 2 runs (138 to 147 atoms): 118 to 123 s each on 16 vCPUs (AMD EPYC).", "optB88-vdW single point on a slab in our DFT code, with a search for lower electronic states, 2 runs (138 to 147 atoms): 40 to 51 s each on 16 vCPUs (AMD EPYC, Intel Xeon).", "RPBE single point on a slab in our DFT code, with a search for lower electronic states, 2 runs (138 to 147 atoms): 31 to 67 s each on 16 vCPUs (AMD EPYC, Intel Xeon).", "rev-vdW-DF2 force constants of an adsorbate by finite differences in our DFT code, 2 runs (147 atoms): 578 to 806 s each on 16 vCPUs (AMD EPYC, Intel Xeon)."]}